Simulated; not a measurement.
{"case": "B in place of Si at the interface of ScSi(010) on Si(001)", "method": "The results below are calculated by density functional theory, and not measured. Each follows the name of its functional. The learned potential PET-MAD relaxed 198 starting structures. From its lowest and displacements of the best, r²SCAN in our DFT code (PAW, 500 eV, Gaussian smearing of 0.1 eV) relaxed 17 to 0.02 eV/Å on a shifted 3×3 k-mesh, and gave the listed sites' values on 6×6. The slab has a dipole correction. Its two ends are held, at the distance that PET-MAD's relaxation or else the clean cell gave, unless r²SCAN's stress across it was over 0.3 GPa and so reset that. HSE06, also in our DFT code, ran on the whole cell at r²SCAN's structures. Its value is its difference from r²SCAN on 4×4, added to r²SCAN's. Taking that on 3×3 instead moves the energies and shifts that are given by up to 0.05 eV. For 3 of HSE06's sites our DFT code warned that a state with a gap or unpaired electrons might lie lower, which wasn't pursued. Band edges are the bulk crystal's in the same functional, placed in the cell by the potential at its atoms. For the lower density, only each region's lowest site, and any undistorted rival of a distorted one, were relaxed again by r²SCAN in a wider cell, with spin where they had it and values on 2×2. The meshes leave a change of under about 0.03 eV between the densities unresolved. A site has spin only where a moment is given. Nothing has spin–orbit coupling.", "check_against_measurements": "This method failed its check against measurements: r²SCAN missed 14 segregation and partition energies at silicides and germanides by 0.46 eV (root mean square), against 0.28 eV for guessing zero, though nearly all of those rest on one study each and about half weren't at equilibrium. Its shifts at the lowest site missed 22 measured changes in the effective barrier, mostly at unknown densities of dopant, by 0.26 eV, against 0.29 eV for guessing no change, and had the right sign for only 11 of the 15 that were 0.1 eV or more. No measurement tested the segregation energy from the semiconductor's interior, which site is lowest, the barriers themselves, or any value in HSE06 or at the lower density.", "numerical_checks": "In 24 cases at contacts, r²SCAN single points in VASP came within 0.08 eV of our DFT code's for one segregation energy each and any shift, and a finer k-mesh moved those by up to 0.04 eV. A longer search found no lower site for that energy but for a form of Se in Si that only a dense sheet can take. A slab thinner by a fifth moved four dopants' energies at one contact by up to 0.07 eV from the semiconductor's interior and 0.13 eV from the metal's.", "limits": "This is one ordered interface at 0 K, with one dopant atom in each cell. It has no steps, dislocations, vacancies, clusters or second phases, which can dominate a real sample, and nothing tests whether so much of the dopant would dissolve.", "interface": "Calculated figures here are r²SCAN's, unless another method is named. ScSi (CrB type, space group Cmcm, with a = 3.99, b = 9.89 and c = 3.66 Å before straining) is laid with its (010) face on Si(001), and its [1 0 0] direction along the semiconductor's [1 1 0]. The semiconductor has r²SCAN's own lattice, and the contact is strained to fit it, by −3.5% along that direction and +5.1% across it. That leaves it under a mean tension of 1.7 GPa, which a relaxed film lacks. That stress lowers a dopant's energy inside the contact by about 0.05 eV for each 5 Å³ that it adds, and does the opposite for one that shrinks the crystal. This orientation was picked because it fits a small cell, and needn't be the one in which a real film grows. The Si ends in a plane of 4 Si. The next plane has 4 Sc, and the one over it 4 Sc. The bonds from the semiconductor to the contact, up to 1.2 times the sum of the covalent radii, are 28 Si–Sc of 2.73 to 2.82 Å. The slab has 29 Å of the semiconductor under 15 Å of the contact. The contact's far face is held on the strained crystal's sites, and is bare. Hydrogen closes every bond of the semiconductor's far face. In r²SCAN the Fermi level lies in or close to the conduction band, so carriers bend the bands, by 0.09 eV between a depth of 8 Å and where the barrier is read. The learned potential PET-MAD searched over where each crystal ends and how the two lie, with single atoms of Sc and Si added or removed, and r²SCAN relaxed 6 of its lowest structures. The lowest of those was taken. Short anneals with that potential then found no lower arrangement of the same atoms. The search may have missed a lower structure, and kept only abrupt ones, so any mixing or further reaction of the two crystals is left out. The structure wasn't compared with a measured one.", "definitions": "The segregation energy is that of the cell with B on the lowest site found at the interface, less that with it on the lowest found in one side's interior, both in place of Si. It is negative where the dopant prefers the interface, which reaches from about 3.8 Å under the boundary to 3.8 Å over it. The boundary is the height at which Si, below, meets ScSi. The energies in sites count from that lowest site at the interface. Every cell is neutral and has one dopant, so in an interior too the dopants form a sheet. Its carriers can pass to the other side, 1 to 2 nm away, so that reference isn't a bulk crystal's at a set Fermi level. The shift is the doped cell's barrier for electrons less the clean cell's, from the electrostatic potential at the deep atoms of each side, so that it includes any band bending in the first 1 to 2 nm. The barrier for holes changes by as much the other way. A barrier lies between the Fermi level and a band edge of bulk Si, and is negative where the Fermi level is in that band. B was also tried in place of Sc or as an interstitial, with DFT only where the potential put that near the lowest. Sites that replace different atoms are compared at the chemical potentials that the crystals Si and ScSi set.", "warnings": ["Some of these results are doubtful; see the notes after them."], "dopant_density_in_1e14_per_cm2": 1.69, "segregation_energy_eV": {"from the interior of Si": {"r2SCAN": -1.01, "HSE06": -1.2}, "from the interior of ScSi": {"r2SCAN": -1.37, "HSE06": -1.42}}, "electron_barrier_shift_eV": {"r2SCAN": 0.1, "HSE06": 0.13}, "lowest_site_at_the_interface": {"relaxed_in": "r2SCAN", "place": "the second atomic layer of Si", "sort": "in place of Si", "height_over_the_boundary_A": -1.6, "neighbours": "4 Si at 2.11 to 2.23 Å and 2 Sc at 2.59 Å", "replaces_atom": 86}, "partition_energy_eV": {"inside ScSi less inside Si": {"r2SCAN": 0.36, "HSE06": 0.22}}, "barriers_eV": {"r2SCAN": {"clean": {"for electrons": -0.04, "for holes": 0.82}, "doped": {"for electrons": 0.06, "for holes": 0.72}}, "HSE06": {"clean": {"for electrons": -0.01, "for holes": 1.16}, "doped": {"for electrons": 0.12, "for holes": 1.03}}}, "at_a_lower_density_in_r2SCAN": {"dopant_density_in_1e14_per_cm2": 0.42, "segregation_energy_eV": {"from the interior of Si": -0.44, "from the interior of ScSi": -1.29}, "electron_barrier_shift_eV": 0.0, "neighbours_at_the_interface": "4 Si at 2.09 to 2.23 Å and 2 Sc at 2.60 Å"}, "over_all_sorts_of_site_in_r2SCAN": {"lowest_sort": {"at the interface": "in place of Si", "inside Si": "in place of Si", "inside ScSi": "as an interstitial"}, "segregation_energy_eV": {"from the interior of Si": -1.01, "from the interior of ScSi": -1.22}, "electron_barrier_shift_eV": 0.1}, "sites": [{"relaxed_in": "r2SCAN", "place": "the interior of Si", "sort": "in place of Si", "height_over_the_boundary_A": -15.3, "neighbours": "4 Si at 2.09 Å", "replaces_atom": 43, "counts_as_the_interface": false, "energy_eV": {"r2SCAN": 1.01, "HSE06": 1.2}, "raises_the_upper_ends_levels_against_the_lowers_by_eV": {"r2SCAN": -0.93}}, {"relaxed_in": "r2SCAN", "place": "the seventh atomic layer of Si", "sort": "in place of Si", "height_over_the_boundary_A": -8.5, "neighbours": "4 Si at 2.09 to 2.10 Å", "replaces_atom": 48, "counts_as_the_interface": false, "energy_eV": {"r2SCAN": 0.66}, "raises_the_upper_ends_levels_against_the_lowers_by_eV": {"r2SCAN": -0.88}}, {"relaxed_in": "r2SCAN", "place": "the third atomic layer of Si", "sort": "in place of Si", "height_over_the_boundary_A": -3.1, "neighbours": "4 Si at 2.09 to 2.11 Å", "replaces_atom": 85, "counts_as_the_interface": true, "energy_eV": {"r2SCAN": 0.1, "HSE06": 0.1}, "electron_barrier_shift_eV": {"r2SCAN": 0.26, "HSE06": 0.32}}, {"relaxed_in": "r2SCAN", "place": "the second atomic layer of Si", "sort": "in place of Si", "height_over_the_boundary_A": -1.6, "neighbours": "4 Si at 2.11 to 2.23 Å and 2 Sc at 2.59 Å", "replaces_atom": 86, "counts_as_the_interface": true, "energy_eV": {"r2SCAN": 0.0, "HSE06": 0.0}, "electron_barrier_shift_eV": {"r2SCAN": 0.1, "HSE06": 0.13}}, {"relaxed_in": "r2SCAN", "place": "the first atomic layer of Si", "sort": "in place of Si", "height_over_the_boundary_A": -0.3, "neighbours": "2 Si at 2.09 Å and 5 Sc at 2.63 to 2.70 Å", "replaces_atom": 87, "counts_as_the_interface": true, "energy_eV": {"r2SCAN": 0.84}, "electron_barrier_shift_eV": {"r2SCAN": 0.02}}, {"relaxed_in": "r2SCAN", "place": "the interior of ScSi", "sort": "as an interstitial", "height_over_the_boundary_A": 7.1, "neighbours": "2 Si at 2.03 Å and 4 Sc at 2.23 to 2.57 Å", "counts_as_the_interface": false, "energy_eV": {"r2SCAN": 1.22}}, {"relaxed_in": "r2SCAN", "place": "the interior of ScSi", "sort": "in place of Si", "height_over_the_boundary_A": 8.2, "neighbours": "2 Si at 2.23 Å and 7 Sc at 2.72 to 2.88 Å", "replaces_atom": 118, "counts_as_the_interface": false, "energy_eV": {"r2SCAN": 1.37, "HSE06": 1.42}}], "change_in_an_electrons_potential_energy": {"about": "In r²SCAN, with the dopant on that lowest site: the median over the other atoms in slices of 4 Å, against the deep atoms of Si.", "height_over_the_boundary_A": [-29, -26, -22, -18, -14, -10, -6, -2, 2, 6, 10, 14], "eV": [0.0, 0.0, 0.0, 0.0, 0.01, 0.03, 0.08, -0.06, -0.09, -0.09, -0.1, -0.1]}, "structures": {"about": "Cartesian positions in Å, both relaxed in r²SCAN. The doped one has the lowest site at the interface, and began from PET-MAD's relaxed structure. Atoms count from 1.", "cell": [[7.6993, 0.0, 0.0], [0.0, 7.6993, 0.0], [0.0, 0.0, 58.3135]], "boundary_z": 36.73, "held_atoms": [1, 2, 9, 10, 17, 18, 25, 26, 33, 34, 35, 36, 37, 38, 39, 40, 123, 124, 131, 132, 139, 140, 147, 148], "clean": ["Si 1.607 5.764 7.814", "Si 1.955 7.689 9.099", "Si 3.876 3.839 10.459", "Si 3.839 5.764 11.820", "Si 5.763 1.915 13.182", "Si 5.765 3.840 14.543", "Si 7.690 7.690 15.905", "Si 7.689 1.916 17.267", "Si 1.607 1.914 7.814", "Si 1.955 3.839 9.099", "Si 3.876 7.689 10.460", "Si 3.839 1.915 11.820", "Si 5.763 5.765 13.181", "Si 5.765 7.689 14.543", "Si 7.690 3.840 15.905", "Si 7.689 5.765 17.268", "Si 5.457 5.764 7.813", "Si 5.805 7.689 9.099", "Si 0.026 3.840 10.459", "Si 7.688 5.764 11.820", "Si 1.914 1.915 13.182", "Si 1.916 3.840 14.543", "Si 3.840 7.690 15.905", "Si 3.840 1.916 17.267", "Si 5.457 1.914 7.814", "Si 5.805 3.839 9.099", "Si 0.026 7.689 10.460", "Si 7.688 1.915 11.820", "Si 1.914 5.765 13.182", "Si 1.916 7.690 14.543", "Si 3.840 3.841 15.905", "Si 3.840 5.765 17.267", "H 0.133 5.764 7.613", "H 2.172 5.764 6.440", "H 2.174 1.914 6.441", "H 0.134 1.914 7.611", "H 3.983 5.764 7.611", "H 6.024 5.764 6.440", "H 3.983 1.914 7.613", "H 6.022 1.914 6.440", "Si 1.915 5.766 18.630", "Si 1.915 7.691 19.992", "Si 3.839 3.841 21.354", "Si 3.840 5.766 22.716", "Si 5.764 1.917 24.078", "Si 5.765 3.842 25.441", "Si 7.690 7.691 26.803", "Si 7.690 1.917 28.165", "Si 1.915 5.766 29.527", "Si 1.915 7.691 30.888", "Si 3.840 3.840 32.250", "Si 1.915 1.916 18.630", "Si 1.915 3.841 19.992", "Si 3.839 7.691 21.354", "Si 3.840 1.917 22.716", "Si 5.764 5.766 24.078", "Si 5.765 7.691 25.441", "Si 7.690 3.841 26.803", "Si 7.690 5.766 28.165", "Si 1.915 1.916 29.527", "Si 1.915 3.841 30.888", "Si 3.840 7.690 32.250", "Si 5.764 5.766 18.630", "Si 5.764 7.691 19.992", "Si 7.689 3.841 21.354", "Si 7.689 5.766 22.716", "Si 1.915 1.917 24.078", "Si 1.915 3.842 25.441", "Si 3.840 7.691 26.803", "Si 3.840 1.917 28.165", "Si 5.765 5.766 29.527", "Si 5.765 7.691 30.888", "Si 7.690 3.841 32.250", "Si 5.764 1.916 18.630", "Si 5.764 3.841 19.992", "Si 7.689 7.691 21.354", "Si 7.689 1.917 22.716", "Si 1.915 5.766 24.078", "Si 1.915 7.691 25.441", "Si 3.840 3.841 26.803", "Si 3.840 5.766 28.165", "Si 5.765 1.916 29.527", "Si 5.765 3.841 30.888", "Si 7.690 7.690 32.250", "Si 3.840 5.765 33.601", "Si 5.765 1.916 34.951", "Si 5.765 3.841 36.452", "Sc 3.840 1.916 37.020", "Sc 5.765 3.842 39.175", "Si 3.840 1.917 39.767", "Sc 3.840 7.691 41.947", "Si 5.765 1.917 41.341", "Si 3.840 1.916 33.601", "Si 5.765 5.765 34.951", "Si 5.764 7.690 36.452", "Sc 3.840 5.765 37.020", "Sc 5.765 7.691 39.175", "Si 3.840 5.766 39.767", "Sc 3.840 3.842 41.946", "Si 5.765 5.767 41.341", "Si 7.690 5.765 33.601", "Si 1.915 1.916 34.951", "Si 1.915 3.841 36.452", "Sc 7.690 1.915 37.020", "Sc 1.915 3.842 39.175", "Si 7.690 1.917 39.767", "Sc 7.690 7.692 41.947", "Si 1.915 1.917 41.341", "Si 7.690 1.916 33.601", "Si 1.915 5.765 34.951", "Si 1.916 7.690 36.452", "Sc 7.690 5.766 37.020", "Sc 1.916 7.691 39.175", "Si 7.690 5.767 39.767", "Sc 7.690 3.842 41.946", "Si 1.915 5.767 41.341", "Sc 1.915 5.769 44.113", "Si 7.690 3.844 44.716", "Sc 7.689 1.919 46.881", "Sc 1.914 3.844 49.073", "Si 7.689 1.919 49.648", "Si 1.915 3.844 46.290", "Sc 7.689 7.694 51.813", "Si 1.914 1.920 51.221", "Sc 1.915 1.919 44.113", "Si 7.690 7.693 44.716", "Sc 7.689 5.769 46.881", "Sc 1.915 7.694 49.073", "Si 7.689 5.769 49.648", "Si 1.915 7.694 46.290", "Sc 7.689 3.845 51.813", "Si 1.914 5.769 51.221", "Sc 5.765 5.769 44.113", "Si 3.840 3.844 44.716", "Sc 3.840 1.919 46.881", "Sc 5.764 3.844 49.073", "Si 3.839 1.920 49.648", "Si 5.765 3.844 46.290", "Sc 3.839 7.694 51.813", "Si 5.764 1.920 51.221", "Sc 5.765 1.919 44.113", "Si 3.840 7.693 44.716", "Sc 3.840 5.769 46.881", "Sc 5.764 7.694 49.073", "Si 3.839 5.769 49.648", "Si 5.765 7.693 46.290", "Sc 3.839 3.845 51.813", "Si 5.764 5.769 51.221"], "doped": ["Si 1.607 5.764 8.018", "Si 1.955 7.689 9.303", "Si 3.876 3.840 10.663", "Si 3.839 5.765 12.024", "Si 5.763 1.916 13.386", "Si 5.766 3.841 14.747", "Si 7.691 7.691 16.109", "Si 7.690 1.917 17.470", "Si 1.607 1.914 8.018", "Si 1.955 3.839 9.303", "Si 3.876 7.690 10.663", "Si 3.839 1.915 12.024", "Si 5.763 5.766 13.385", "Si 5.765 7.690 14.747", "Si 7.691 3.842 16.109", "Si 7.690 5.767 17.472", "Si 5.457 5.764 8.018", "Si 5.805 7.689 9.303", "Si 0.026 3.840 10.663", "Si 7.688 5.765 12.024", "Si 1.914 1.916 13.385", "Si 1.916 3.841 14.747", "Si 3.840 7.691 16.109", "Si 3.840 1.917 17.470", "Si 5.457 1.914 8.018", "Si 5.805 3.839 9.303", "Si 0.026 7.690 10.663", "Si 7.688 1.915 12.024", "Si 1.914 5.766 13.385", "Si 1.916 7.690 14.747", "Si 3.840 3.842 16.109", "Si 3.839 5.767 17.472", "H 0.133 5.764 7.817", "H 2.172 5.764 6.645", "H 2.174 1.914 6.645", "H 0.134 1.914 7.816", "H 3.983 5.764 7.815", "H 6.024 5.764 6.645", "H 3.983 1.914 7.818", "H 6.022 1.914 6.644", "Si 1.915 5.768 18.836", "Si 1.915 7.694 20.197", "Si 3.841 3.842 21.557", "Si 3.840 5.769 22.915", "Si 5.764 1.920 24.295", "Si 5.763 3.854 25.651", "Si 7.696 7.687 27.005", "Si 7.691 1.921 28.349", "Si 1.913 5.771 29.796", "Si 1.913 7.745 31.123", "Si 3.869 3.784 32.454", "Si 1.915 1.918 18.833", "Si 1.915 3.841 20.197", "Si 3.841 7.695 21.557", "Si 3.843 1.919 22.923", "Si 5.764 5.770 24.279", "Si 5.763 7.686 25.651", "Si 7.696 3.855 27.005", "Si 7.707 5.771 28.385", "Si 1.913 1.922 29.708", "Si 1.913 3.798 31.123", "Si 3.870 7.763 32.454", "Si 5.765 5.768 18.833", "Si 5.764 7.694 20.194", "Si 7.687 3.842 21.557", "Si 7.687 5.769 22.915", "Si 1.914 1.920 24.279", "Si 1.914 3.848 25.636", "Si 3.831 7.687 27.005", "Si 3.835 1.921 28.349", "Si 5.763 5.772 29.711", "Si 5.763 7.702 31.056", "Si 7.656 3.785 32.454", "Si 5.765 1.918 18.831", "Si 5.764 3.842 20.194", "Si 7.687 7.695 21.557", "Si 7.685 1.919 22.923", "Si 1.914 5.770 24.273", "Si 1.914 7.692 25.636", "Si 3.831 3.855 27.005", "Si 3.818 5.771 28.385", "Si 5.763 1.923 29.697", "Si 5.763 3.843 31.057", "Si 7.656 7.763 32.454", "Si 3.839 5.774 33.686", "B 5.763 1.924 35.181", "Si 5.763 3.791 36.407", "Sc 3.873 1.924 36.947", "Sc 5.762 3.855 39.171", "Si 3.837 1.926 39.741", "Sc 3.840 7.702 41.944", "Si 5.762 1.926 41.323", "Si 4.083 1.924 33.908", "Si 5.763 5.772 35.003", "Si 5.762 7.756 36.408", "Sc 3.857 5.774 37.028", "Sc 5.762 7.696 39.171", "Si 3.841 5.775 39.769", "Sc 3.840 3.849 41.944", "Si 5.763 5.775 41.343", "Si 7.687 5.774 33.686", "Si 1.913 1.924 34.991", "Si 1.913 3.851 36.497", "Sc 7.652 1.923 36.947", "Sc 1.913 3.859 39.205", "Si 7.688 1.926 39.741", "Sc 7.685 7.702 41.944", "Si 1.913 1.926 41.337", "Si 7.443 1.924 33.908", "Si 1.913 5.774 35.023", "Si 1.914 7.697 36.497", "Sc 7.669 5.774 37.028", "Sc 1.913 7.692 39.205", "Si 7.684 5.776 39.769", "Sc 7.685 3.849 41.944", "Si 1.913 5.775 41.354", "Sc 1.913 5.774 44.116", "Si 7.687 3.849 44.714", "Sc 7.687 1.924 46.881", "Sc 1.914 3.846 49.073", "Si 7.688 1.921 49.648", "Si 1.913 3.848 46.291", "Sc 7.689 7.694 51.814", "Si 1.914 1.920 51.221", "Sc 1.913 1.925 44.111", "Si 7.687 7.699 44.714", "Sc 7.688 5.773 46.880", "Sc 1.914 7.696 49.073", "Si 7.688 5.771 49.648", "Si 1.913 7.699 46.291", "Sc 7.689 3.845 51.814", "Si 1.914 5.769 51.221", "Sc 5.763 5.774 44.113", "Si 3.838 3.849 44.714", "Sc 3.838 1.924 46.881", "Sc 5.764 3.846 49.073", "Si 3.839 1.921 49.648", "Si 5.763 3.848 46.290", "Sc 3.839 7.694 51.814", "Si 5.764 1.920 51.221", "Sc 5.763 1.925 44.106", "Si 3.838 7.699 44.714", "Sc 3.838 5.773 46.880", "Sc 5.764 7.696 49.073", "Si 3.839 5.771 49.648", "Si 5.763 7.699 46.290", "Sc 3.839 3.845 51.814", "Si 5.764 5.769 51.221"]}, "notes_on_the_results": {"warnings": ["In r²SCAN a site in the third atomic layer of Si is only 0.10 eV over the interface's lowest and gives a shift of +0.26 eV, so the shift hangs on which is taken.", "In r²SCAN the Fermi level of the clean cell lies at or past a band edge of Si. Carriers then limit the shift, which depends on the method's gap and the slab's thickness.", "In HSE06 the Fermi level of the clean cell lies at or past a band edge of Si. Carriers then limit the shift, which depends on the method's gap and the slab's thickness.", "In r²SCAN a site about halfway to the interior of Si differs from the like site there by −0.35 eV, so that reference depends on its depth or its neighbours.", "In r²SCAN the segregation energy from Si changes by +0.57 eV at the lower density, so the main value isn't a lone dopant's.", "Inside ScSi, r²SCAN puts B 0.14 eV lower as an interstitial, so the main value from there isn't counted from its lowest site."]}, "run_times": ["r²SCAN relaxation in our DFT code, 19 runs (148 to 149 atoms): 122 to 285 s each on 16 vCPUs (AMD EPYC).", "search of the dopant's sites with the learned potential PET-MAD (148 atoms): 506 s on 16 vCPUs (AMD EPYC).", "r²SCAN single point in our DFT code, 21 runs (2 to 149 atoms): 3 to 663 s each on 16 vCPUs (AMD EPYC).", "run in our DFT code that needed a larger machine (148 atoms): 316 s on 16 vCPUs (AMD EPYC).", "r²SCAN single point in our DFT code, 2 runs (148 to 592 atoms): 300 to 723 s each on 32 vCPUs (AMD EPYC).", "HSE06 single point in our DFT code, 9 runs (148 atoms): 225 to 411 s each on 32 vCPUs (AMD EPYC).", "run in our DFT code that needed a larger machine, 4 runs (148 to 592 atoms): 236 to 941 s each on 32 vCPUs (AMD EPYC).", "run in our DFT code that needed a larger machine, 4 runs (148 to 592 atoms): 315 to 1,191 s each on 60 vCPUs (AMD EPYC, Intel Xeon).", "HSE06 single point in our DFT code (148 atoms): 495 s on 60 vCPUs (Intel Xeon).", "r²SCAN relaxation in our DFT code, 4 runs (592 atoms): 762 to 1,061 s each on 60 vCPUs (AMD EPYC, Intel Xeon).", "r²SCAN single point in our DFT code, 3 runs (592 atoms): 481 to 1,221 s each on 60 vCPUs (Intel Xeon).", "r²SCAN band edges of a bulk crystal in our DFT code, 2 runs (2 atoms): 5 s each on 16 vCPUs (AMD EPYC).", "HSE06 band edges of a bulk crystal in our DFT code (2 atoms): 7 s on 16 vCPUs (AMD EPYC)."]}